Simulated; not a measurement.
{"formula": "ThAu2Ge2", "space_group": "I4/mmm", "property": "phonon-limited electrical resistivity", "method": {"name": "An attempt at harmonic phonons and their coupling to the electrons by linear response in r²SCAN, without spin–orbit coupling", "program": "dft", "known_error": "In our tests, several metals that have been made had an imaginary phonon in PBEsol, and of the 48 that didn't, three had one in r²SCAN."}, "values": {"resistivity_300K_microohm_cm": null}, "structure": {"cell": {"a": 4.454, "c": 10.298}, "sites": [["Th", "2a", 0, 0, 0], ["Au", "4d", 0, 0.5, 0.25], ["Ge", "4e", 0, 0, 0.3831]], "relaxed_in": "r²SCAN", "starting_structure": "a calculated one from the Materials Project"}, "ground_state": {"method": "r²SCAN", "program": "dft", "energy_above_hull_meV_per_atom": 72, "magnetic_order": "none"}, "notes_on_the_results": {"notes": ["No value is given. In r²SCAN it has an imaginary harmonic phonon, of 6.0i meV at Γ. The crystal may distort, or be held by its atoms' own motion, or the functional may be wrong. Over the two modes of that frequency, Ge has 60% of the atoms' mean square displacement and Au 40%. That displacement is 100% in the plane of a and b. Of the mean square motion between Ge and its nearest neighbours (Au and Ge), nearly all is across the bonds. Spin–orbit coupling is left out, which may matter with Th and Au."]}, "run_times": {"this_property": ["r²SCAN single point, 2 runs (5 atoms): 5 s (75 k-points) and 21 s (864 k-points) on 4 vCPUs (Intel Xeon).", "r²SCAN relaxation (5 atoms, 400 k-points, 2 steps): 19 s on 4 vCPUs (Intel Xeon).", "r²SCAN DFPT electron–phonon coupling with its ground state, Boltzmann resistivity and Eliashberg equations, stopped early after an imaginary phonon (5 atoms, 432 k-points, 16-point q-mesh): 1.8 min on 60 vCPUs (Intel Xeon).", "Together these used 1.8 vCPU-hours."]}}